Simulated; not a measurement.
{"formula": "Sr2Ni2As2N", "space_group": "C2/m", "property": "orbital make-up of the electronic states", "method": {"name": "r²SCAN, with Löwdin's projections of the states", "program": "our DFT code", "known_error": "In our tests on 61 crystals, our DFT code and VASP agreed within 0.05 eV on a centre and 1 point on a share nine times in ten, but another choice of orbitals often changes a share by 10 to 60% of itself, and typically moves a centre by 0.1 eV, or by 0.3 for an early metal's d and 0.7 for a metal's p."}, "notes": ["Our DFT code projects the states on free atoms' orbitals, made orthogonal by Löwdin's method, and our own script averages over energy, so counts and shares are approximate.", "A shell's centre is the mean energy of the middle 80% of its filled states, over all its element's atoms, and its marks are the means around their 10% and 90% points. Its count includes its share of the bonds, so a formally empty shell has one too.", "What a shell has below the lowest energy that is counted, as in the 2s bands of N, O and F, is left out, so its count can be short.", "Energies are from the Fermi level, and states are counted down to −12 eV, or −17 for As 4s. A shell may have gaps between its marks, so its centre is a mean and needn't be a level. Weight in a distant band can pull a mark far out, and the centre too.", "Densities of states are of both spins, and are converged to about 5%, except beside narrow peaks and in dips. Those at the Fermi level are averaged over about 0.1 eV, so beside a steep edge they take in its tail.", "The rest of the states lies in shells that aren't named, such as most elements' outer s, or in no orbital, as between the atoms. Most metals' empty p shells aren't projected on, so their neighbours' counts and shares take in part of that weight.", "The empty d shell of Sr is projected on for the shares, and not for the counts.", "The d shell of Sr is wide enough to take in part of the neighbours' states, so its weight at the Fermi level can be too high."], "values": {"filled_shells": {"Ni 3d": {"electrons_per_atom": 8.7, "centre_eV": -2.49, "lower_mark_eV": -4.5, "upper_mark_eV": -0.8}, "As 4s": {"electrons_per_atom": 1.7, "centre_eV": -11.33, "lower_mark_eV": -12.1, "upper_mark_eV": -8.4}, "As 4p": {"electrons_per_atom": 4.2, "centre_eV": -3.3, "lower_mark_eV": -4.9, "upper_mark_eV": -0.8}, "N 2p": {"electrons_per_atom": 4.5, "centre_eV": -4.04, "lower_mark_eV": -5.9, "upper_mark_eV": -0.7}}, "states_at_the_fermi_level_per_eV_per_atom": 0.56, "mean_states_per_eV_per_atom_in_ranges_from_the_fermi_level": {"−1.5 to 0 eV": 0.63, "−0.3 to 0 eV": 0.49, "0 to 0.3 eV": 0.65, "0 to 1.5 eV": 0.46}, "shares_at_the_fermi_level_percent": {"Ni 3d": 42, "As 4p": 24, "N 2p": 18, "Sr 4d": 10, "As 4s": 2, "the rest": 5}, "states_at_the_fermi_level_per_eV_per_atom_of_its_element": {"Sr 4d": 0.19, "Ni 3d": 0.83, "As 4s": 0.03, "As 4p": 0.47, "N 2p": 0.69}}, "structure": {"cell": {"a": 11.601, "b": 3.967, "c": 7.049, "beta": 125.47}, "sites": [["Sr", "4i", 0.4474, 0, 0.7059], ["Ni", "4i", 0.1778, 0, 0.0795], ["As", "4i", 0.1906, 0, 0.7541], ["N", "2a", 0, 0, 0]], "relaxed_in": "r²SCAN", "starting_structure": "a calculated one from the Alexandria database"}, "ground_state": {"method": "r²SCAN", "program": "our DFT code", "energy_above_hull_meV_per_atom": 27, "magnetic_order": "none"}, "notes_on_the_results": {"notes": ["Within 1.5 eV of the Fermi level the density of states, per eV and atom and averaged over about 0.1 eV, is highest (0.94) at −0.95 eV. It stays above half of that from −1.28 to +0.88 eV. Within 1.5 eV of the Fermi level it is lowest (0.077) at the upper end of that range."]}, "run_times": {"this_property": ["Our DFT code, r²SCAN single point with density of states, 2 runs (7 atoms, 10×10×10 k-mesh, 19×19×19 k-mesh for the density of states): 1.9 to 2.0 min each on 16 vCPUs (Intel Xeon).", "Of these, the runs added for the analysis of the shells (methods run: r²SCAN) used 30 vCPU-minutes.", "Of these, the runs added for the analysis of the Fermi level (methods run: r²SCAN) used 33 vCPU-minutes.", "A calculation may also rest on runs that weren't added for it."]}}